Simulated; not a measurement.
{"formula": "BaReH9", "space_group": "P6_3/mmc", "property": "lattice thermal conductivity", "of": {"temperature_K": 300}, "method": {"name": "the phonons' Boltzmann equation with three-phonon, four-phonon and isotope scattering, and wave-like tunnelling between branches, on forces from r²SCAN", "program": "The DFT code, phono3py 4.13 and FourPhonon 1.3, with our own scripts for the force constants", "known_error": "In our tests near 300 K, some in PBEsol, crystals that were too anharmonic for this method or had imaginary modes came out at 0.3 to 4 times the measured value."}, "notes": ["The crystal is taken as perfectly ordered, and any mixing of its elements on one kind of site, as in a solid solution, would usually lower the conductivity, and greatly if their masses differ widely.", "Wavevectors q are in the reciprocal axes of the conventional cell.", "The values leave out spin–orbit coupling.", "The remaining notes are on the crystal's structure and ground state.", "The gap in r²SCAN is typically 20 to 30% too narrow, by our tests.", "With spin–orbit coupling a gap in r²SCAN is usually too narrow, so it needn't be nearer the real one than the gap without."], "caution": "Some of these results are doubtful; see the notes after them.", "values": {"conductivity_W_per_m_K": null}, "structure": {"cell": {"a": 5.202, "c": 9.664}, "sites": [["Ba", "2a", 0, 0, 0], ["Re", "2c", "1/3", "2/3", 0.25], ["H", "6h", 0.1493, 0.2986, 0.25], ["H", "12k", 0.4672, 0.9344, 0.1262]], "relaxed_in": "r²SCAN", "starting_structure": "a calculated one from the Materials Project"}, "ground_state": {"method": "r²SCAN", "program": "dft", "energy_above_hull_meV_per_atom": 0, "magnetic_order": "none"}, "notes_on_the_results": {"notes": ["The conductivity isn't settled, since the calculation gives its phonons a mean width of 11.3% of their frequencies, which is too wide for the method, whose limit is 8%. That width may be the method's error, since the crystal has stiff bonds, with phonons up to 2124 cm⁻¹, and where such bonds swing, as in a molecular ion, this method can overstate four-phonon scattering. Without four-phonon scattering, whose calculated rates are unsure once they are so high, the mean width would be 1.8%. The fitted force constants give no imaginary phonon.", "The solution itself came to 4.04 W/(m K), as a mean over directions. That and the figures below may be far off, and count as no values. In our tests, crystals that were too anharmonic mostly came out at 0.4 to 0.9 times their measured conductivities, but CuI at 4 times. The force constants were fitted to the forces in 48 randomly displaced supercells, with Born charges found by perturbation theory with r²SCAN.", "By direction, the solution came to 3.91 W/(m K) in the plane of a and b, and 4.31 along c.", "The heat capacity is 1.63 MJ/(m³ K). In displacements as large as classical thermal motion's, the cubic forces are 16% of the harmonic ones. The strongest bonds set that figure, which says little of a loosely held atom. Over all the modes, most of which carry little heat, the phonons' widths are on average 11.3% of their frequencies, and would be 1.8% without four-phonon scattering. Four-phonon collisions make 17% of the scattering of those that carry the heat.", "Half of the heat is carried by phonons below 52 cm⁻¹, and nine tenths below 87, in a spectrum that reaches 2124 and whose widest gap runs from 1105 to 1861. Half is carried by free paths of over 28 nm, in modes that hold 3.0% of the heat capacity. Half is carried by phonons that are faster than 1.8 km/s, and half by those that live longer than 15 ps. These medians follow whichever modes still carry the heat, so more scattering can raise them.", "By frequency, 13% of the heat is carried below 30 cm⁻¹, and from there, in steps of 10 cm⁻¹, the shares are 14, 20, 18, 15, 7, 4 and 5%, with 4% above 100. By branch, counted from the lowest at each wavevector, the first 6 carry 19, 17, 26, 6, 12 and 3%, and the other 60 together 17%.", "These are the 8 modes with the largest shares of the heat on this mesh of 245 wavevectors, each with its number of equivalent wavevectors, its frequency, speed and lifetime, and their joint share: branch 3 at q = (1/7, 0, 0), ×6, 33 cm⁻¹, 3.0 km/s, 26 ps, 5.9%; branch 3 at q = (1/7, 0, 1/5), ×12, 43 cm⁻¹, 3.2 km/s, 12 ps, 4.7%; branch 2 at q = (1/7, 0, 1/5), ×12, 24 cm⁻¹, 1.9 km/s, 31 ps, 4.5%; branch 3 at q = (0, 0, 1/5), ×2, 27 cm⁻¹, 3.9 km/s, 49 ps, 3.8%; branch 5 at q = (2/7, 0, 1/5), ×12, 67 cm⁻¹, 2.3 km/s, 21 ps, 3.5%; branch 5 at q = (1/7, 0, 2/5), ×12, 60 cm⁻¹, 2.9 km/s, 11 ps, 2.9%; branch 3 at q = (1/7, 1/7, 0), ×6, 53 cm⁻¹, 2.3 km/s, 30 ps, 2.7%; branch 1 at q = (2/7, 1/7, 1/5), ×24, 46 cm⁻¹, 1.7 km/s, 15 ps, 2.6%. The modes nearest Γ also stand for the longer waves that the mesh misses, so their shares, and those of the lowest frequencies, depend on the mesh. The four-phonon rates are sampled at random, so the lifetime and share of a mode that is scattered mostly that way can be far off.", "It would be 32% higher without four-phonon scattering, 1% higher with one isotope of each element, and 2% lower by relaxation times, which treat every collision as resisting the flow. Tunnelling between modes gives 8% of it, or 0.33 W/(m K), which is left out of the shares of the heat above. Our own correction for the longest sound waves, which phono3py's mesh samples poorly, gives 10% of the conductivity. In grains of 100 nm, whose walls scatter every phonon, it is 3.06 W/(m K), or 76% as much. Of the heat in those grains, tunnelling aside, half is carried below 53 cm⁻¹ and nine tenths below 92, and the lowest three branches carry 58%. With the bulk crystal's tunnelling, the conductivity within such a grain is 2.97 W/(m K) along a, 2.97 along b and 3.24 along c. Tunnelling isn't calculated again for the mean values without four-phonon scattering, with one isotope of each element and in grains, but is held at 0.33 W/(m K).", "By the fitted force constants, the lowest optical mode at Γ is 60 cm⁻¹, moving the atoms mostly perpendicular to c, with 96% of its kinetic energy on Re; and the lowest mode of the waves that double the cell, at A, is 35 cm⁻¹, moving the atoms mostly perpendicular to c, with 55% of its kinetic energy on Re and 43% on Ba. Under 40 cm⁻¹ the fit can be off by tens of cm⁻¹, and can hide a weak instability.", "At 300 K its phonons are strongly damped. Heat then also shifts their frequencies, which is left out, and can change the value by a third or more. The widths and the four-phonon share may be too high, and the conductivity too low, since the crystal has stiff bonds, with phonons up to 2124 cm⁻¹, and where such bonds swing, as in a molecular ion, this method can overstate four-phonon scattering. Hydrogen's zero-point motion is large, and its effect on the force constants is left out. In our test, r²SCAN gave LiH 1.5 times its measured conductivity, and NaH 3 times a pressed pellet's.", "A separate calculation of its harmonic spectrum, by frozen waves, found no imaginary mode at its own wavevectors."]}, "run_times": {"this_property": ["Drawing of randomly displaced supercells: 2 s on 4 vCPUs (AMD EPYC).", "r²SCAN single point, 52 runs: from 6 s (88 atoms, 8 k-points) to 22 s (110 atoms, 18 k-points) on 16 vCPUs, summing to 9.3 min.", "r²SCAN DFPT permittivity and Born charges with their ground state (22 atoms, 75 k-points, further k-points of its own for the field's response): 10 s on 16 vCPUs (AMD EPYC).", "phono3py and FourPhonon, phonon Boltzmann transport with three-phonon scattering and randomly sampled four-phonon processes, after a fit of force constants to given forces (22 atoms, 245 three-phonon q-points): 2.5 min on 16 vCPUs (Intel Xeon).", "Together these used 3.2 vCPU-hours."]}}